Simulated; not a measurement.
{"formula": "Cs2SrThO4", "space_group": "P2/m", "property": "effective masses", "method": {"name": "r²SCAN without spin–orbit coupling or phonons, as the bare bands' conductivity masses, averaged over each edge's carriers at 300 K", "program": "The DFT code and BoltzTraP2 26.3.1", "known_error": "We have no test on the bands of thorium, whose masses depend strongly on the functional."}, "notes": ["A carrier's mass is the harmonic mean over directions.", "The distance to the next band is the least at one k-point, among the states within 0.1 eV of the edge.", "In reality an actinide's 5f bands are much changed by spin–orbit coupling and by correlation, which are left out, so the figures for any edge that is made of them are only a rough guide.", "Coordinates of k are in the reciprocal axes of the conventional cell.", "The remaining notes are on the crystal's structure and ground state.", "The gap in r²SCAN is typically 20 to 30% too narrow, by our tests.", "With spin–orbit coupling a gap in r²SCAN is usually too narrow, so it needn't be nearer the real one than the gap without."], "caution": "Some of these results are doubtful; see the notes after them.", "values": {"electron_mass_mₑ": 0.56, "electron_masses_by_direction_mₑ": {"along b": 0.37, "at 12° from the normal to the bc plane": 0.61, "at 12° from c": 0.99}, "electron_density_of_states_mass_mₑ": 0.72, "effective_density_of_conduction_states_at_300_K_per_cm3": 1.5e+19, "conduction_bottom_at": "Γ", "distance_to_the_next_conduction_band_eV": 0.17, "hole_mass_mₑ": 1.6, "hole_masses_by_direction_mₑ": {"at 2° from [10−1]": 0.62, "at 5° from [101]": 6.2, "along b": 8.7}, "hole_density_of_states_mass_mₑ": 3.3, "effective_density_of_valence_states_at_300_K_per_cm3": 1.5e+20, "valence_top_at": "Γ", "distance_to_the_next_valence_band_eV": 0.29}, "structure": {"cell": {"a": 6.486, "b": 3.756, "c": 7.244, "beta": 107.77}, "sites": [["Cs", "1a", 0, 0, 0], ["Cs", "1e", 0.5, 0.5, 0], ["Sr", "1f", 0, 0.5, 0.5], ["Th", "1g", 0.5, 0, 0.5], ["O", "2m", 0.2554, 0, 0.6691], ["O", "2n", 0.2972, 0.5, 0.3275]], "relaxed_in": "r²SCAN", "starting_structure": "a calculated one from the Alexandria database"}, "ground_state": {"method": "r²SCAN", "program": "dft", "energy_above_hull_meV_per_atom": 0, "magnetic_order": "none"}, "notes_on_the_results": {"notes": ["With spin–orbit coupling the valence top is at the zone-boundary point k = (0.5, 0.5, −0.5), so the holes' masses may differ from these."]}, "run_times": {"this_property": ["r²SCAN single point with band energies (8 atoms, 54 k-points, bands at 91 k-points): 18 s on 4 vCPUs (Intel Xeon).", "r²SCAN single point with band energies, 4 runs (8 atoms, 54 k-points): from 5 s (bands at 284 k-points) to 9 s (bands at 320 k-points) on 16 vCPUs, summing to 27 s.", "BoltzTraP2, band interpolation and Boltzmann transport (8 atoms, 5 bands, 606 irreducible k-points): 7 s on 4 vCPUs (AMD EPYC).", "Together these used 8.9 vCPU-minutes."]}}